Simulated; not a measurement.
{"formula": "CaLa4Sb5", "space_group": "Immm", "property": "Bader charges", "method": {"name": "r²SCAN+rVV10, with Bader's analysis of the density", "program": "our DFT code", "known_error": "In our tests on over 100 crystals, our DFT code's and VASP's mean charges of an element differed by 0.01 e in the median, and by about 0.3 e at most, in perchlorates, where our DFT code's match a calculation with all the electrons."}, "notes": ["Sites are numbered by element in the order of the structure's list, and are given only where an element's atoms differ by 0.05 e or more.", "A Bader charge is not an oxidation state: in a salt it's usually smaller, and in an alloy it also counts how the atoms share the space.", "Our own script averages the atoms' charges, and gives any maximum of the density on a bond between two like atoms of a non-metal or metalloid to those atoms.", "Electrons between the atoms, as in an electride, count as an atom's unless the density has a maximum there.", "The values leave out spin–orbit coupling."], "structure": {"cell": {"a": 4.61, "b": 6.501, "c": 22.981}, "sites": [["Ca", "2a", 0, 0, 0], ["La", "4i", 0, 0, 0.1984], ["La", "4i", 0, 0, 0.4017], ["Sb", "2d", 0.5, 0, 0.5], ["Sb", "4j", 0.5, 0, 0.1002], ["Sb", "4j", 0.5, 0, 0.3003]], "relaxed_in": "r²SCAN+rVV10", "starting_structure": "a calculated one from the Alexandria database"}, "values": {"mean_charges_e": {"Ca": 1.43, "La": 1.59, "Sb": -1.56}, "charges_of_unlike_sites_e": {"Sb1": -1.59, "Sb2": -1.57, "Sb3": -1.53}, "mean_basin_volumes_Å3": {"Ca": 15.5, "La": 24.4, "Sb": 46.2}}, "ground_state": {"method": "r²SCAN+rVV10", "program": "our DFT code", "energy_above_hull_meV_per_atom": 54, "magnetic_order": "none"}, "notes_on_the_results": {"notes": ["The remaining notes are on the crystal's structure and ground state.", "Spin–orbit coupling takes the ground state's density of states at the Fermi level from 0.49 to 0.39 per eV per atom."]}, "run_times": {"this_property": ["Our DFT code, r²SCAN+rVV10 single point with Bader charges (10 atoms, 336 k-points): 19 s on 16 vCPUs (AMD EPYC)."]}}